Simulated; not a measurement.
{"formula": "Hg(IO3)2", "space_group": "P2_1", "property": "refractive index and optical absorption", "method": {"name": "r²SCAN+rVV10 by independent particles, moved to HSE06's gap, without excitons, local fields, phonons or spin–orbit coupling", "program": "dft", "known_error": "In our tests on 54 crystals with direct gaps over 1.2 eV, it missed the refractive index measured below the gap by 3% on average, while Abbe numbers were about a quarter too high, and absorption near the edge was often only half the measured."}, "notes": ["Local fields would lower the index and the absorption most for light polarised perpendicular to its chains. If p, d or f levels of Hg and I form a band edge, spin–orbit coupling mixes them, which can brighten a weak or forbidden transition, though not one that parity forbids, and can shrink the spread between polarisations.", "Coordinates of k are in the reciprocal axes of the conventional cell.", "The remaining notes are on the crystal's structure and ground state.", "The gap in r²SCAN+rVV10 is typically 20 to 30% too narrow, by our tests."], "caution": "Some of these results are doubtful; see the notes after them.", "structure": {"cell": {"a": 5.707, "b": 5.616, "c": 8.915, "beta": 102.88}, "sites": [["Hg", "2a", 0.0792, 0, 0.1724], ["I", "2a", 0.2741, 0.4816, 0.5724], ["I", "2a", 0.4355, 0.5209, 0.1526], ["O", "2a", 0.0355, 0.6902, 0.5812], ["O", "2a", 0.1688, 0.3369, 0.0686], ["O", "2a", 0.2294, 0.3216, 0.7449], ["O", "2a", 0.3109, 0.6704, 0.3022], ["O", "2a", 0.3375, 0.7552, 0.0113], ["O", "2a", 0.4714, 0.1718, 0.3402]], "relaxed_in": "r²SCAN+rVV10", "starting_structure": "a measured one from the Crystallography Open Database"}, "values": {"refractive_index_at_long_wavelengths": 2.1, "electronic_permittivity": 4.42, "refractive_index_at_589_nm": 2.17, "refractive_index_at_589_nm_by_polarisation": {"at 33° from a": 2.13, "at 46° from c": 2.16, "along b": 2.21}, "birefringence_at_long_wavelengths": 0.067, "birefringence_at_589_nm": 0.076, "abbe_number": 23, "onset_of_direct_absorption_at_1_per_μm_eV": 4.52, "onset_above_band_gap_eV": 0.24, "onset_of_direct_absorption_at_10_per_μm_eV": 4.74, "direct_absorption_at_589_nm_per_μm": 0, "efficiency_of_an_ideal_solar_cell_0.5_μm_thick_by_direct_absorption_percent": 0.0}, "ground_state": {"method": "r²SCAN+rVV10", "program": "dft", "energy_above_hull_meV_per_atom": 0, "magnetic_order": "none"}, "notes_on_the_results": {"notes": ["Every transition is moved up by 1.05 eV, which makes the least direct gap 4.29 eV, as in HSE06. That is also its band gap.", "The transition across r²SCAN+rVV10's least direct gap, at the zone-boundary point k = (0.5, 0, −0.5), is weak: its Kane energy 2|p|²/m is 0.27 eV, as a mean over polarisations. The first transition at that point whose mean Kane energy is 1 eV or more lies 1.42 eV higher.", "Some polarisation reaches 1 per μm at 4.30 eV, and at 4.62 eV all of them do, a spread of 0.32 eV. The first polarisation lies along b and the last at 10° from c, 90° apart. In between, the strongest absorption falls back to 1.7 per μm, at 4.57 eV.", "Up to 11 eV, the mean ε₂, smoothed, has a peak of 6.9 at 6.1 eV.", "Spin–orbit coupling, which is left out, narrows the least direct gap by 0.08 eV, and may move the onsets by as much.", "The onsets share the error of HSE06's gap. In our tests on crystals other than halides to which it gave 4 to 6 eV, HSE06 missed 14 measured band gaps by 0.4 eV on average, nearly always too narrow, and 28 edges of absorption by as much, either way."]}, "run_times": {"this_property": ["HSE06 single point with band energies (18 atoms, 24 k-points, bands at 5 k-points): 83 s on 16 vCPUs (AMD EPYC).", "r²SCAN+rVV10 single point with independent-particle optics, 2 runs (18 atoms, 60 k-points): 1.9 min (1 k-point for the optics, 30 empty bands) and 20 min (58 empty bands) on 4 vCPUs (AMD EPYC).", "Together these used 1.8 vCPU-hours."]}}